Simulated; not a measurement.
{"formula": "Cu2Ru3O8", "space_group": "C2/m", "property": "relaxed structure and formation energy", "method": {"name": "r²SCAN+U (U = 3 eV on Cu)", "program": "dft", "known_error": "On oxides, oxysalts and halides of mono- and divalent Cu in our tests, each left out of the fit of its elements' energies, it missed measured formation enthalpies by 0.02 eV per atom on average. Its competing phases and elements may have used one too. Put on one zero, their energies agreed within 0.13 meV per atom in nine of ten, but about one magnetic run in fifty ended in another state."}, "notes": ["A learned potential took the relaxation's first steps, and DFT finished it. No distortion of lower symmetry was looked for, except any that an order of spins or orbitals brings, so the crystal may be unstable against one.", "The hull is built from a list of measured and predicted phases of these elements, in the same method. Most of those were relaxed by a learned potential and then loosely by DFT, which in a few left the potential's cell as it was.", "The energies of the metals with a U, and of O₂, F₂ and Cl₂, each have a shift that is fitted to measured formation enthalpies.", "A label such as Ru1 counts that element's sites, in the structure's order.", "The formation energy is relative to Cu's fitted energy, hcp Ru and O₂'s fitted energy.", "Our list of phases has no other structure of this formula, so none was compared.", "Its gap is called direct or indirect in the zone of the magnetic cell, which is twice as large as the crystal's primitive cell and folds its bands.", "The calculation leaves out spin–orbit coupling, which is strong on Ru, and can change or remove the moments, and with them the order and any gap.", "r²SCAN+U can choose the wrong magnetic order, or give one to a crystal that really has none.", "Where Cu is beyond divalent, the gap and the moments can be false: r²SCAN with a U gave both to LaCuO₃, whose films are paramagnetic metals (Wang et al., arXiv:2504.07369, 2025)."], "caution": "Some of these results are doubtful; see the notes after them.", "structure": {"cell": {"a": 9.902, "b": 5.577, "c": 5.271, "beta": 101.85}, "sites": [["Cu", "4i", 0.2785, 0, 0.9336], ["Ru", "2a", 0, 0, 0], ["Ru", "4h", 0, 0.2805, 0.5], ["O", "4i", 0.096, 0, 0.3721], ["O", "4i", 0.376, 0, 0.6178], ["O", "8j", 0.1177, 0.241, 0.8612]], "relaxed_in": "r²SCAN+U (U = 3 eV on Cu)", "before_relaxation": {"source": "a calculated one from the Open Quantum Materials Database", "space_group": "C2/m", "cell": {"a": 9.736, "b": 5.635, "c": 5.23, "beta": 101.17}, "sites": [["Cu", "4i", 0.2824, 0, 0.931], ["Ru", "2a", 0, 0, 0], ["Ru", "4h", 0, 0.2825, 0.5], ["O", "4i", 0.0991, 0, 0.3739], ["O", "4i", 0.3686, 0, 0.615], ["O", "8j", 0.1183, 0.2425, 0.8572]]}}, "values": {"formation_energy_eV_per_atom": -1.027, "energy_above_hull_meV_per_atom": 117, "band_gap_eV": 0.13, "gap_is_direct": false, "least_direct_gap_eV": 0.25, "density_g_per_cm3": 6.51, "volume_Å3_per_atom": 10.95, "magnetic_order": "antiferromagnetic", "kind_of_order_is_decided_in_this_method": true, "net_moment_μB_per_formula_unit": 0.0, "dimensions_of_bonding": 3, "is_polar": false, "nearest_neighbours_Å": {"Ru–O": 1.92, "Cu–O": 1.96}, "neighbours": {"Cu": "5 O (2 at 1.96, 2 at 2.06 and 1 at 2.09 Å) [CuO₅ square pyramid]", "Ru1": "6 O (2 at 2.00 and 4 at 2.01 Å) [RuO₆ octahedron, angles 81 to 99°]", "Ru2": "6 O (2 at 1.92, 2 at 2.02 and 2 at 2.03 Å) and 1 Ru at 2.45 Å [RuO₆ octahedron, angles 78 to 101°]", "O1": "3 Ru (1 at 2.00 and 2 at 2.02 Å)", "O2": "2 Ru at 1.92 Å and 1 Cu at 2.09 Å", "O3": "2 Cu at 1.96 and 2.06 Å and 2 Ru at 2.01 and 2.03 Å"}, "shortest_distances_of_other_pairs_Å": {"Cu–Ru": 2.85, "Cu–Cu": 2.96}, "lowest_mixture_of_other_formulas": [{"formula": "RuO2", "space_group": "P4_2/mnm", "share_of_atoms": 0.692, "formation_energy_eV_per_atom": -1.292, "structure_is_from": "the Materials Project"}, {"formula": "CuO", "space_group": "C2/c", "share_of_atoms": 0.308, "formation_energy_eV_per_atom": -0.813, "structure_is_from": "the Materials Project"}], "energy_above_that_mixture_meV_per_atom": 117}, "notes_on_the_results": {"notes": ["In its magnetic order, a distortion strains the crystal by up to 1.5% and shifts atoms by up to 0.03 Å, which is averaged out in the structure that is given. Before that averaging, Ru1 has 6 O (2 at 1.99, 2 at 2.00 and 2 at 2.04 Å).", "Occupations of the d shells' natural orbitals, out of 1 for each spin, with U = 3 eV on Cu: Cu, majority 1.00, 0.99 × 3, 0.98 and minority 1.00, 0.99 × 2, 0.97, 0.48.", "The electrons with a U may settle in several states, and this is the lowest that a search found in this cell.", "The crystal has moments on Ru, which has no U, and in our tests on such compounds so narrow a gap in r²SCAN+U was typically a seventh of HSE06's."]}, "run_times": {"relaxation_and_ground_state": ["The learned potential PET-MAD, first guess at the structure, which DFT may not use (13 atoms): 16 s on 4 vCPUs (AMD EPYC).", "r²SCAN+U single point (13 atoms, 64 k-points, spin-polarised): 3.0 min on 4 vCPUs (AMD EPYC).", "r²SCAN+U single point, 4 runs (spin-polarised, light settings): from 27 s (13 atoms, 216 k-points) to 3.0 min (26 atoms, 120 k-points) on 16 vCPUs (AMD EPYC), summing to 7.0 min.", "r²SCAN+U search for the lowest filling of the orbitals, 3 runs (spin-polarised, light settings): from 16 s (26 atoms, 12 k-points) to 59 s (13 atoms, 3×3×3 k-mesh) on 4 vCPUs (AMD EPYC), summing to 1.9 min.", "r²SCAN+U single point, 4 runs (13 atoms): from 13 s (216 k-points, light settings) to 18 s (64 k-points, spin-polarised) on 4 vCPUs (AMD EPYC), summing to 63 s.", "r²SCAN+U single point, 30 runs (spin-polarised): from 5 s (26 atoms, 24 k-points, light settings) to 2.3 min (26 atoms, 384 k-points) on 16 vCPUs, summing to 13 min.", "r²SCAN+U relaxation, 9 runs (spin-polarised): from 27 s (13 atoms, 288 k-points, 8 steps) to 2.9 min (26 atoms, 168 k-points, 11 steps) on 16 vCPUs (AMD EPYC), summing to 13 min.", "r²SCAN+U single point with band energies, 3 runs (26 atoms, 384 k-points, spin-polarised): from 75 s (bands at 67 k-points) to 2.1 min (bands at 275 k-points) on 16 vCPUs (AMD EPYC), summing to 4.6 min.", "Together these used 10 vCPU-hours."]}}